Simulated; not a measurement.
{"material": "amorphous SiO₂/largely crystalline HfO₂ with an oxide layer of 50% Ta and 50% Tl", "family": "dipole layers between amorphous silica and largely crystalline hafnia", "design": {"dopant": "Tl", "codopant": "Ta", "share": 50}, "added_cations_1e14_per_cm2": {"Ta": 3.63, "Tl": 3.63}, "method": "Learned potentials made this structure. NEP89 quenched the two films, and PET-MAD relaxed them, and then, with every mass set to 25 u, melted the middle of the stack at 5000 K, held it at 3200 K for 4.5 ps, cooled it to 1400 K in 9 ps and then to 100 K, and relaxed it. r²SCAN at 500 eV (PAW, Γ point, dipole correction) then relaxed it for up to 12 steps, towards 0.12 eV/Å. Atoms tagged 0 stayed where the potentials put them, and those tagged 2 moved as one body. The undoped stacks' and crystalline oxides' values were calculated beforehand in the DFT code, with the same PAW files. A threshold shift is the vacuum step of a blank, which is the same stack with a layer of HfO₂, less this stack's.", "check_against_measurements": "This method missed its check: for six elements, differences between mean shifts were 0.32 V off, where 0.25 was allowed and predicting no change gives 0.44. That supports a large change's direction, and not its size. The other quantities are unchecked. No measured shift was compared for Tl.", "limits": "There is no silicon channel, gate metal or fixed charge, and the layer was put at the interface by hand. The potentials have no explicit long-range electrostatics. PET-MAD's energies favour large dipoles more than r²SCAN's do, so it probably exaggerates differences between layers. The slab's free faces can set its gap. The melt's height is fixed by an assumed volume for each oxide, which the added thickness mostly repeats.", "note": "This is one small glass. Its step scatters from glass to glass by 0.6 to 1.2 V, depending on the layer, so only the mean of many is a prediction. A state's shares are as the DFT code divides it among the atoms, and another division would give other shares.", "zero_of_the_shifts": "The blank only adds HfO₂ to HfO₂, which should shift nothing, yet its vacuum step lies 0.26 ± 0.05 V from that of the stack with no layer, for an unknown cause. So the zero of these shifts is unsure by about that much, and those from the blank were mostly more negative than the measured ones.", "threshold_shift_of_all_cells_V": {"mean": -0.627, "standard_error": 0.073, "cells": 128, "mean_from_the_stack_with_no_layer": -0.362}, "r2SCAN": {"vacuum_step_hafnia_less_silica_eV": -0.249, "slab_gap_eV": 3.839, "highest_filled_state_shares": {"O": 0.95, "Si": 0.0, "Hf": 0.05, "Ta": 0.0, "Tl": 0.0}, "lowest_empty_state_shares": {"O": 0.35, "Si": 0.01, "Hf": 0.18, "Ta": 0.22, "Tl": 0.24}, "threshold_shift_V": -1.165, "largest_force_left_eV_per_angstrom": 0.114, "dopants": {"Ta": {"effective_coordination_number": 4.87, "oxygen_bond_angstrom": 1.928, "share_of_its_oxygens_on_Si": 0.16, "share_of_its_oxygens_on_Hf": 0.74}, "Tl": {"effective_coordination_number": 5.35, "oxygen_bond_angstrom": 2.787, "share_of_its_oxygens_on_Si": 0.2, "share_of_its_oxygens_on_Hf": 0.76}}, "Si_O_Si_bridges": 45, "oxygens_on_one_Si": 6, "O_O_bonds": 0}, "structure_from_the_learned_potentials": {"cell_angstrom": [10.5, 10.5, 29.0], "elements": "O O O O O Si Si O Si Si Si O Si Si O O O Si O Si Si O O Si Si Si O O O O O Si O O O O O O O O Si O O O Si O O O O O O O O Si O O O Si Si O Si Si Si O Si O Si O O O O O Hf O O O Hf O Hf O O O O O O O Hf O O O Hf Hf O O O O Hf O O O O O O Hf Hf O Hf O Hf O O Hf O O Hf Hf O O Hf O Hf O Hf O Hf O Hf O O Hf O Hf O O Hf O O O O O O O Hf Hf Ta O O O Tl O O Tl O O O Tl Ta O O Ta Tl O Ta O", "tags": "10101100000011110010110100110001001100111010000101011100101101001011011021122222121211221221222121211111111222211122211221121112221212122121121111111111111111111111", "positions_angstrom": [[10.017, 7.769, 10.745], [6.463, 9.793, 5.049], [8.434, 6.048, 12.021], [7.145, 3.904, 5.43], [6.758, 4.139, 11.876], [9.331, 0.796, 8.796], [5.062, 9.721, 5.887], [4.737, 3.018, 5.973], [2.286, 0.317, 5.966], [1.471, 7.931, 7.236], [6.609, 5.971, 8.322], [3.157, 4.156, 7.703], [2.586, 5.14, 11.863], [7.733, 5.076, 10.946], [1.276, 8.242, 8.868], [4.247, 5.146, 11.98], [5.326, 6.929, 7.948], [5.747, 4.28, 6.164], [1.881, 6.401, 12.611], [3.699, 2.698, 7.163], [0.488, 8.921, 10.126], [4.84, 2.873, 10.731], [3.79, 0.089, 5.33], [5.156, 3.773, 12.02], [8.681, 3.822, 5.998], [6.807, 9.943, 8.316], [9.954, 10.067, 9.616], [7.758, 8.534, 11.988], [4.597, 8.189, 5.777], [6.177, 4.528, 7.715], [0.676, 4.201, 8.342], [3.874, 1.966, 9.84], [8.748, 3.639, 7.618], [8.982, 10.395, 5.11], [3.096, 3.913, 15.596], [6.795, 5.903, 9.918], [1.889, 9.407, 6.678], [8.011, 6.479, 7.601], [9.817, 2.157, 9.528], [7.683, 0.751, 8.79], [2.147, 4.104, 9.02], [4.516, 2.015, 8.382], [4.718, 2.914, 13.313], [9.978, 0.842, 7.326], [9.97, 1.032, 5.71], [5.452, 10.163, 7.426], [8.366, 7.775, 5.287], [2.395, 2.638, 9.724], [2.732, 6.909, 6.983], [1.381, 9.611, 11.334], [0.962, 0.732, 5.102], [1.577, 8.975, 13.898], [3.795, 0.445, 10.377], [1.902, 10.12, 12.834], [9.45, 2.54, 5.351], [2.49, 1.681, 6.84], [6.113, 0.133, 11.655], [7.912, 9.303, 5.628], [6.54, 9.107, 11.154], [6.74, 8.961, 9.571], [9.066, 6.73, 6.342], [9.065, 7.548, 12.031], [4.341, 6.862, 6.638], [4.889, 5.607, 5.733], [4.52, 10.171, 11.592], [9.337, 5.275, 5.66], [9.713, 3.649, 8.899], [4.977, 8.584, 11.371], [0.046, 7.358, 6.672], [2.286, 5.171, 10.237], [8.962, 4.431, 10.114], [7.828, 9.237, 7.262], [9.609, 9.419, 22.411], [1.532, 5.223, 17.504], [8.753, 3.12, 15.054], [0.222, 0.669, 22.132], [6.941, 7.668, 23.502], [5.789, 2.419, 23.941], [4.35, 2.417, 22.422], [2.981, 9.41, 23.884], [3.569, 1.338, 15.603], [0.537, 5.919, 23.947], [3.956, 3.979, 18.037], [5.79, 5.922, 23.941], [2.1, 3.813, 12.638], [9.677, 2.375, 20.309], [6.942, 4.169, 23.507], [2.98, 5.914, 23.895], [5.534, 9.312, 15.425], [0.223, 4.167, 22.135], [9.607, 2.419, 22.414], [4.685, 7.803, 19.491], [2.944, 0.667, 21.936], [5.47, 4.167, 22.126], [2.981, 2.409, 23.9], [2.729, 9.274, 16.474], [9.608, 5.919, 22.41], [4.322, 2.334, 20.336], [0.538, 2.416, 23.951], [0.257, 8.001, 16.11], [5.188, 9.108, 17.884], [4.315, 9.569, 20.314], [9.286, 0.533, 15.431], [2.884, 2.615, 14.05], [10.238, 5.91, 17.05], [0.189, 10.133, 17.556], [10.386, 0.625, 19.325], [5.471, 7.665, 22.116], [4.352, 5.915, 22.421], [2.947, 7.655, 21.936], [8.228, 2.423, 23.879], [8.685, 7.661, 19.482], [4.008, 1.005, 18.011], [4.584, 5.906, 20.27], [1.69, 7.664, 23.521], [1.688, 4.164, 23.527], [8.197, 4.169, 21.922], [8.314, 6.6, 17.559], [3.349, 5.682, 16.802], [8.197, 0.673, 21.922], [6.938, 0.67, 23.505], [9.212, 5.804, 20.201], [3.122, 0.7, 19.84], [8.229, 9.42, 23.872], [5.022, 4.073, 19.699], [1.658, 1.839, 18.892], [6.661, 7.87, 16.963], [2.945, 4.157, 21.943], [0.539, 9.417, 23.948], [4.354, 9.415, 22.413], [0.998, 2.354, 16.11], [1.69, 0.665, 23.523], [3.124, 7.305, 18.303], [0.225, 7.67, 22.127], [8.772, 3.966, 19.536], [5.79, 9.419, 23.935], [8.229, 5.923, 23.874], [1.665, 9.807, 19.566], [8.2, 7.667, 21.92], [6.66, 7.595, 19.217], [6.868, 3.728, 19.233], [5.468, 0.669, 22.12], [2.751, 2.521, 17.189], [1.502, 8.566, 17.974], [1.052, 7.115, 14.233], [0.056, 7.362, 18.587], [9.02, 1.528, 18.039], [2.625, 6.742, 15.263], [4.825, 7.352, 13.884], [10.5, 5.715, 15.051], [7.99, 8.291, 15.417], [6.852, 0.56, 19.633], [9.518, 4.036, 17.616], [3.567, 10.217, 12.864], [5.284, 6.435, 16.73], [9.413, 1.752, 12.858], [9.651, 2.274, 16.393], [1.529, 1.132, 13.277], [9.443, 9.494, 20.198], [4.284, 10.173, 16.47], [7.688, 5.249, 14.692], [9.873, 7.736, 13.367], [9.299, 9.332, 16.247], [8.21, 9.217, 17.788]]}, "structure_after_r2SCAN": {"cell_angstrom": [10.5, 10.5, 29.0], "elements": "O O O O O Si Si O Si Si Si O Si Si O O O Si O Si Si O O Si Si Si O O O O O Si O O O O O O O O Si O O O Si O O O O O O O O Si O O O Si Si O Si Si Si O Si O Si O O O O O Hf O O O Hf O Hf O O O O O O O Hf O O O Hf Hf O O O O Hf O O O O O O Hf Hf O Hf O Hf O O Hf O O Hf Hf O O Hf O Hf O Hf O Hf O Hf O O Hf O Hf O O Hf O O O O O O O Hf Hf Ta O O O Tl O O Tl O O O Tl Ta O O Ta Tl O Ta O", "tags": "10101100000011110010110100110001001100111010000101011100101101001011011021122222121211221221222121211111111222211122211221121112221212122121121111111111111111111111", "positions_angstrom": [[9.977, 7.727, 10.699], [6.463, 9.793, 5.049], [8.404, 6.018, 12.029], [7.145, 3.904, 5.43], [6.772, 4.054, 11.821], [9.334, 0.79, 8.801], [5.062, 9.721, 5.887], [4.737, 3.018, 5.973], [2.286, 0.317, 5.966], [1.471, 7.931, 7.236], [6.609, 5.971, 8.322], [3.157, 4.156, 7.703], [2.633, 5.025, 11.848], [7.729, 5.046, 10.938], [1.275, 8.229, 8.859], [4.289, 5.06, 11.964], [5.326, 6.929, 7.948], [5.747, 4.28, 6.164], [1.897, 6.278, 12.561], [3.699, 2.698, 7.163], [0.465, 8.882, 10.116], [4.799, 2.766, 10.759], [3.79, 0.089, 5.33], [5.176, 3.676, 12.024], [8.681, 3.822, 5.998], [6.807, 9.943, 8.316], [9.953, 10.051, 9.606], [7.774, 8.508, 11.988], [4.597, 8.189, 5.777], [6.177, 4.528, 7.715], [0.676, 4.201, 8.342], [3.847, 1.903, 9.822], [8.748, 3.639, 7.618], [8.982, 10.395, 5.11], [3.177, 3.737, 15.557], [6.795, 5.89, 9.916], [1.889, 9.407, 6.678], [8.011, 6.479, 7.601], [9.819, 2.154, 9.521], [7.686, 0.75, 8.782], [2.146, 4.06, 9.01], [4.516, 2.015, 8.382], [4.779, 2.827, 13.331], [9.978, 0.842, 7.326], [9.97, 1.032, 5.71], [5.452, 10.163, 7.426], [8.366, 7.775, 5.287], [2.37, 2.573, 9.676], [2.732, 6.909, 6.983], [1.366, 9.538, 11.325], [0.962, 0.732, 5.102], [1.68, 8.846, 13.864], [3.801, 0.358, 10.294], [1.894, 10.04, 12.824], [9.45, 2.54, 5.351], [2.49, 1.681, 6.84], [6.104, 0.096, 11.638], [7.912, 9.303, 5.628], [6.547, 9.072, 11.154], [6.754, 8.956, 9.568], [9.066, 6.73, 6.342], [9.076, 7.502, 12.027], [4.341, 6.862, 6.638], [4.889, 5.607, 5.733], [4.516, 10.125, 11.547], [9.337, 5.275, 5.66], [9.716, 3.646, 8.898], [4.981, 8.539, 11.356], [0.046, 7.358, 6.672], [2.328, 5.101, 10.229], [8.971, 4.443, 10.099], [7.828, 9.237, 7.262], [9.772, 9.215, 22.339], [1.622, 5.14, 17.417], [8.797, 2.9, 15.065], [0.385, 0.465, 22.06], [7.104, 7.464, 23.43], [5.952, 2.215, 23.869], [4.513, 2.213, 22.35], [3.144, 9.206, 23.812], [3.638, 1.15, 15.546], [0.7, 5.715, 23.875], [4.048, 3.813, 17.982], [5.953, 5.718, 23.869], [2.184, 3.672, 12.594], [9.823, 2.188, 20.233], [7.105, 3.966, 23.435], [3.143, 5.71, 23.823], [5.623, 9.172, 15.322], [0.386, 3.963, 22.063], [9.77, 2.215, 22.342], [4.815, 7.596, 19.444], [3.107, 0.463, 21.864], [5.633, 3.963, 22.054], [3.144, 2.205, 23.828], [2.838, 9.076, 16.443], [9.771, 5.715, 22.338], [4.468, 2.126, 20.265], [0.701, 2.212, 23.879], [0.379, 7.818, 16.056], [5.296, 8.892, 17.805], [4.47, 9.371, 20.241], [9.428, 0.348, 15.399], [2.916, 2.461, 14.028], [10.309, 5.73, 16.979], [0.316, 9.921, 17.525], [10.542, 0.428, 19.286], [5.634, 7.461, 22.044], [4.516, 5.711, 22.349], [3.11, 7.451, 21.864], [8.392, 2.219, 23.807], [8.801, 7.48, 19.454], [4.176, 0.82, 17.946], [4.733, 5.701, 20.207], [1.853, 7.46, 23.449], [1.851, 3.96, 23.455], [8.36, 3.965, 21.85], [8.392, 6.38, 17.505], [3.451, 5.51, 16.735], [8.36, 0.469, 21.85], [7.101, 0.466, 23.433], [9.358, 5.616, 20.136], [3.29, 0.486, 19.779], [8.392, 9.216, 23.8], [5.14, 3.869, 19.636], [1.811, 1.622, 18.831], [6.786, 7.675, 16.921], [3.108, 3.953, 21.871], [0.702, 9.213, 23.876], [4.517, 9.211, 22.341], [1.115, 2.206, 16.068], [1.853, 0.461, 23.451], [3.257, 7.104, 18.257], [0.388, 7.466, 22.055], [8.877, 3.786, 19.527], [5.953, 9.215, 23.863], [8.392, 5.719, 23.802], [1.809, 9.603, 19.52], [8.362, 7.463, 21.848], [6.782, 7.406, 19.168], [6.984, 3.536, 19.155], [5.631, 0.465, 22.048], [2.885, 2.322, 17.147], [1.626, 8.351, 17.948], [1.125, 6.987, 14.201], [0.13, 7.191, 18.51], [9.144, 1.3, 17.985], [2.73, 6.548, 15.162], [4.963, 7.208, 13.839], [10.539, 5.577, 14.962], [8.096, 8.122, 15.388], [7.009, 0.382, 19.546], [9.655, 3.839, 17.593], [3.555, 10.258, 12.804], [5.4, 6.253, 16.627], [9.242, 1.386, 12.972], [9.774, 2.114, 16.388], [1.461, 1.021, 13.3], [9.595, 9.296, 20.141], [4.388, 9.985, 16.411], [7.698, 4.996, 14.696], [9.947, 7.681, 13.324], [9.426, 9.151, 16.221], [8.329, 9.015, 17.76]]}, "run_times": ["melt and quench of 2 cells with the learned potential PET-MAD, 64 runs (164 atoms): 2,117 to 5,622 s each on 4 vCPUs (AMD EPYC, Intel Xeon).", "r²SCAN relaxation, 128 runs (164 atoms): 115 to 777 s each on 16 vCPUs (AMD EPYC, Intel Xeon).", "HSE06 single point, 4 runs (164 atoms): 643 to 810 s each on 16 vCPUs (AMD EPYC)."]}